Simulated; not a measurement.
{"formula": "Sr3Co(CN)3", "space_group": "P6_3/m", "property": "dielectric response", "method": {"name": "r²SCAN perturbation theory, at 0 K", "program": "dft"}, "notes": ["In our tests on crystals that have gaps under 1.5 eV and no Pb or Bi, the electronic permittivity was up to 40% off.", "The indices and the reflectance, at normal incidence, hold well below the gap and above the vibrations, and the polarisability is by Clausius and Mossotti's relation. A single permittivity is a mean over directions, and the single index and the reflectance follow from the mean electronic permittivity. The principal indices are listed lowest first, and the birefringence is their spread.", "Tensors have x along a and y in the plane of a and b, and a Born tensor is that of the atom at its site's listed position, with a row for each direction of the field.", "The listed frequencies are harmonic, at Γ and transverse, with each degenerate set given once. Stability away from Γ wasn't calculated.", "The remaining notes are on the crystal's structure and ground state.", "The gap in r²SCAN is typically 20 to 30% too narrow, by our tests."], "caution": "Some of these results are doubtful; see the notes after them.", "values": {"static_permittivity": 11.9, "electronic_permittivity": 5.5, "ionic_permittivity": 6.44, "refractive_index": 2.35, "principal_refractive_indices": [2.204, 2.414, 2.414], "birefringence": 0.209, "reflectance_below_the_gap": 0.162, "electronic_polarisability_Å3_per_formula_unit": 25.2, "static_permittivity_tensor": [[12.8, 0, 0], [0, 12.8, 0], [0, 0, 10.2]], "electronic_permittivity_tensor": [[5.83, 0, 0], [0, 5.83, 0], [0, 0, 4.86]], "born_charges_e": [{"site": "Sr", "mean": 2.37, "tensor": [[1.65, -0.96, 0], [-1.31, 3.09, 0], [0, 0, 2.38]]}, {"site": "Co", "mean": -3.53, "tensor": [[-3.32, -0.02, 0], [0.02, -3.32, 0], [0, 0, -3.94]]}, {"site": "C", "mean": 1.53, "tensor": [[3.78, -0.7, 0], [-0.1, 0.32, 0], [0, 0, 0.49]]}, {"site": "N", "mean": -2.73, "tensor": [[-5.11, 0.05, 0], [-0.21, -1.51, 0], [0, 0, -1.55]]}], "infrared_active_frequencies_cm-1": [100, 143, 159, 206, 247, 583, 620, 632, 1702], "permittivity_that_each_adds": [0.01, 0.89, 2.32, 1.94, 0.82, 0.1, 0.07, 0.01, 0.28], "other_optical_frequencies_cm-1": [59, 69, 86, 87, 88, 102, 110, 112, 146, 147, 148, 177, 210, 211, 247, 258, 265, 424, 428, 534, 536, 551, 553, 582, 620, 633, 1667, 1764, 1780], "highest_polar_longitudinal_frequency_cm-1": 1764}, "structure": {"cell": {"a": 8.68, "c": 5.389}, "sites": [["Sr", "6h", 0.372, 0.0655, 0.25], ["Co", "2c", "1/3", "2/3", 0.25], ["C", "6h", 0.1492, 0.6957, 0.25], ["N", "6h", 0.0236, 0.7248, 0.25]], "relaxed_in": "r²SCAN", "starting_structure": "a calculated one from the Materials Project"}, "ground_state": {"method": "r²SCAN", "program": "dft", "energy_above_hull_meV_per_atom": 0, "magnetic_order": "none"}, "notes_on_the_results": {"notes": ["The k-mesh may be coarse for the vibrations. It wasn't refined further, since a small error in their forces would change the static permittivity by under 4%.", "Of the 6.44 that the ions add to the mean permittivity, 2.32 comes from the vibration at 159 cm⁻¹ (kinetic energy 40% N, 30% Sr and 22% Co), 1.94 from that at 206 cm⁻¹ (57% N, 19% Co and 17% Sr) and 0.89 from that at 143 cm⁻¹ (77% Co and 16% Sr). The polar vibrations' mean frequency, weighted by what each adds and taken over inverse squares, is 182 cm⁻¹.", "The lowest optical vibration's kinetic energy is 48% Sr, 25% N and 19% Co, and the highest one's 59% C and 41% N.", "The structure's symmetry forbids piezoelectricity."], "on_the_method": {"known_error": "In our tests against measurements, in r²SCAN, electronic permittivities over 5, in transition metals' compounds, were typically 16% too high (12 crystals), and static ones under 20 in those compounds were 13% off (10, mostly measured at room temperature)."}}, "run_times": {"this_property": ["r²SCAN DFPT Γ-point phonons, permittivity and Born charges with their ground state (20 atoms, 45 k-points, 45-point k-mesh for the density and further k-points of its own for the field's response): 50 s on 16 vCPUs (AMD EPYC)."]}}